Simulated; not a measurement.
{"formula": "HfZrSi2O8", "space_group": "I-4m2", "property": "band gap under pressure", "method": {"name": "r²SCAN, from cells of slightly less and more volume with the shape and atoms relaxed, at 0 K", "program": "dft", "known_error": "In our tests of r²SCAN on nine mostly stiff crystals without moments, the gap's dE/d ln V was on average 1.0 eV from the measured one and its dE/dP 7 meV per GPa, though a soft crystal's error per GPa can be many times that."}, "notes": ["The slopes leave out spin–orbit coupling, which can change them.", "The remaining notes are on the crystal's structure and ground state.", "The gap in r²SCAN is typically 20 to 30% too narrow, by our tests."], "structure": {"cell": {"a": 6.603, "c": 5.98}, "sites": [["Hf", "2a", 0, 0, 0], ["Zr", "2c", 0, 0.5, 0.25], ["Si", "2b", 0, 0, 0.5], ["Si", "2d", 0, 0.5, 0.75], ["O", "8i", 0.1836, 0, 0.6804], ["O", "8i", 0.315, 0, 0.0712]], "relaxed_in": "r²SCAN", "starting_structure": "a calculated one from the Alexandria database"}, "values": {"gap_slope_with_pressure_meV_per_GPa": 26.3, "gap_slope_with_log_volume_eV": -6.04, "least_direct_gap_slope_with_log_volume_eV": -7.48, "hydrostatic_bulk_modulus_GPa": 229}, "ground_state": {"method": "r²SCAN", "program": "dft", "energy_above_hull_meV_per_atom": 0, "band_gap_eV": 5.33, "band_gap_with_spin_orbit_eV": 5.33, "magnetic_order": "none"}, "notes_on_the_results": {"notes": ["With 2% less and more volume (steps of 0.02 in ln V), and the shape and atoms relaxed, the pressure changes by +4.82 and −4.36 GPa, which is a bulk modulus of 229 GPa. Each 1% of volume changes a by 0.39% and c by 0.22%.", "The r²SCAN gap changes by +120 meV when squeezed and by −121 meV when stretched, so dE/d ln V is −6.04 eV and dE/dP is 26.3 meV per GPa.", "The least direct gap changes by +150 meV when squeezed and by −149 meV when stretched, so its dE/d ln V is −7.48 eV and its dE/dP is 32.6 meV per GPa."]}, "run_times": {"this_property": ["r²SCAN relaxation in a fixed cell, 5 runs (12 atoms, 7×7×7 k-mesh): from 6 s (1 step) to 13 s (4 steps) on 16 vCPUs (AMD EPYC), summing to 49 s.", "r²SCAN single point with band energies, 3 runs (12 atoms, 4×4×4 k-mesh): from 11 s (bands at 37 k-points) to 11 s (bands at 39 k-points) on 4 vCPUs (AMD EPYC), summing to 33 s.", "Together these used 15 vCPU-minutes."]}}